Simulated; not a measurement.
{"property": "binding energies and charge levels of a defect pair", "host": "zinc-blende InP", "formula": "InP", "space_group": "F-43m", "defect": "O on a site of P next to P on a site of In", "symbol": "O_P–P_In", "method": "The defects' values and the gaps are calculated by DFT, and not measured. The main ones are the hybrid HSE06's, with r²SCAN's beside them where those were obtained. The program is the DFT code, a plane-wave PAW code, at 420 eV, with one mean-value k-point in each supercell. In every functional the cell is held at r²SCAN's lattice, and the host's sites and the distances between them are r²SCAN's. At each charge r²SCAN relaxed many starts in the small cell (sites, bonds made or broken, spins and random moves), and the best of those in the main cell. HSE06 then relaxed the best few at the charges that might be stable, with further starts where a carrier might settle on one atom. In the main cell the lowest states' energies add r²SCAN's change from that k-point to a 2×2×2 mesh. Charged cells have Kumagai and Oba's correction (Phys. Rev. B 89, 195205), by our own code, with the static permittivity. Band edges are the perfect crystal's in the same functional, a hybrid's from a coarse mesh plus r²SCAN's change to a fine one, and they aren't shifted to the measured gap. As a check of the size, r²SCAN's lowest structures were relaxed again in the large cell. There is no spin–orbit coupling, dispersion term or vibrational energy. Each run's spin is collinear and fixed. Open shells with no net spin were tried only on dangling bonds in a covalent crystal, or where some moments had turned over by themselves. Holes on separate anions were mostly tried only with parallel spins, so their net spin is undecided.", "known_error": "Against 60 measured levels of pairs, most of them in Si and none a deep one in an oxide, this method's HSE06 missed by 0.09 eV on average and by at most 0.42, so close levels or spins may be in the wrong order, and 14 of the 60 came out metastable or at or beyond a band's edge. Against 18 measured binding energies HSE06 missed by 0.21 eV on average and by at most 0.74, nearly always binding too strongly. Other functionals' values weren't checked against measurements. Levels in wide-gap oxides and nitrides are probably less sure, since they move with the share of exact exchange. The large cell moved about 95% of r²SCAN's levels and bindings by 0.09 eV or less, though it tends to move a layered host's further. Searching 61 defects again, with three times the random moves, found a lower state in HSE06 for 5 of them, by 0.2 to 0.5 eV, and at 7 of 183 stable charges.", "definitions": "The two parts are nearest neighbours of their kinds of site, and an interstitial lies beside its partner or on an atom beside it. A binding energy is the separate parts' energy less the pair's, so it's positive where they attract. At a fixed charge the parts share it in the cheapest way that their counted states allow, which may leave a hole (h⁺) or an electron (e⁻) to the crystal. At a given Fermi level each has its own stable charge, and electrons come and go at that level. A neutral defect is the lowest of its neutral state and its charged ones with their carriers given to the crystal, at the band's edge or self-trapped. Each charge has the lowest sites, shape and spin that were found for it, so a level may join states on unlike sites. Levels are thermodynamic. Stable charges, structures and unlabelled values are HSE06's. A level at or just beyond an edge is of a localised state, and may lie inside the real gap, above all where HSE06's is too narrow. Another functional's values are for the same charges, from its own valence band, and may lie outside its own gap. They're left out where no such state was obtained in it, or its lowest isn't counted. A state isn't counted if a carrier has over 30% of its weight spread on the far half of the atoms, so shallow, hydrogen-like levels are missing, and such a donor or acceptor shows as charged across the gap. Nor is one in which the host breaks down at an extreme charge, by joining its anions with more holes than the parts bring or by further atoms leaving their sites, though most that have a milder charge's shape do count, as do most pairs with v_O at +2. Such states weren't searched in full. A state's energy is its cell's less the perfect cell's, with its electrons exchanged at the valence band's top and no reservoir for its atoms. Its nearest atoms are in Å from its middle. An atom's moment is the spin in its share of the cell, which can be a neighbour's dangling bond's. A small v is a vacancy.", "notes_with_values_in_HSE06_unless_they_name_another_method": [], "band_gap_eV": {"HSE06": 1.35, "r2SCAN": 1.03}, "binding_energies": {"at_fixed_charge": [{"reaction": "O_P(+1) + P_In(+2) → O_P–P_In(+3)", "binding_eV": {"HSE06": 0.39, "r2SCAN": 0.04, "r2SCAN_in_the_large_cell": 0.02}}, {"reaction": "O_P(+1) + P_In(0) → O_P–P_In(+1)", "binding_eV": {"HSE06": 2.04, "r2SCAN": 1.88, "r2SCAN_in_the_large_cell": 1.88}}], "by_fermi_level_in_HSE06": [{"fermi_level": "the valence band's top", "reaction": "O_P(+1) + P_In(+2) → O_P–P_In(+3)", "binding_eV": {"HSE06": 0.39}}, {"fermi_level": "mid-gap", "reaction": "O_P(+1) + P_In(+2) + 2 e⁻ → O_P–P_In(+1)", "binding_eV": {"HSE06": 1.32}}, {"fermi_level": "the conduction band's bottom", "reaction": "O_P(0) + P_In(0) → O_P–P_In(+1) + e⁻", "binding_eV": {"HSE06": 1.84}}], "between_neutral_defects_in_HSE06": {"binding_eV": {"HSE06": 1.84}, "with_their_carriers_in_the_crystal": ["O_P–P_In(+1)"]}}, "stable_charges_in_HSE06": [3, 1], "charge_transition_levels": [{"transition": "(+3/+1)", "above_valence_band_eV": {"HSE06": 0.21, "r2SCAN": -0.15, "r2SCAN_in_the_large_cell": -0.16}, "below_conduction_band_in_HSE06_eV": 1.14}], "levels_of_metastable_charges_between": [{"transition": "(+3/+2)", "above_valence_band_eV": {"HSE06": 0.82, "r2SCAN": 0.45}, "below_conduction_band_in_HSE06_eV": 0.53}], "parts_alone": {"O_P": {"stable_charges_in_HSE06": [1, 0], "charge_transition_levels": [{"transition": "(+1/0)", "above_valence_band_eV": {"HSE06": 1.14, "r2SCAN": 0.87, "r2SCAN_in_the_large_cell": 0.86}, "below_conduction_band_in_HSE06_eV": 0.21}], "levels_at_or_just_beyond_an_edge_in_HSE06": [{"transition": "(0/-1)", "above_valence_band_eV": {"HSE06": 1.43, "r2SCAN": 1.14, "r2SCAN_in_the_large_cell": 1.12}, "below_conduction_band_in_HSE06_eV": -0.08}]}, "P_In": {"stable_charges_in_HSE06": [2, 1, 0], "charge_transition_levels": [{"transition": "(+2/+1)", "above_valence_band_eV": {"HSE06": 0.99, "r2SCAN": 0.7, "r2SCAN_in_the_large_cell": 0.7}, "below_conduction_band_in_HSE06_eV": 0.36}, {"transition": "(+1/0)", "above_valence_band_eV": {"HSE06": 1.08, "r2SCAN": 0.84, "r2SCAN_in_the_large_cell": 0.84}, "below_conduction_band_in_HSE06_eV": 0.27}]}}, "states": [{"method": "HSE06, with r²SCAN's change to the finer mesh in its energy", "charge": 3, "stable_for_fermi_levels_eV": [0.0, 0.21], "net_spin_μB": 0, "structure": "One P lies on a 4-fold site of In, with 1 O at 1.50 Å and 3 P at 2.27 Å. One O lies between the sites, with 1 P at 1.50 Å. A 4-fold site of P is empty, 2.62 Å from the P and 1.12 Å from the O. Those two atoms are 1.50 Å apart.", "energy_eV": {"HSE06": 5036.155}, "of_which_Kumagai_Oba_correction_eV": 0.6, "nearest_atoms": ["P 0.79 -0.79 0.79", "O -0.07 0.07 -0.07", "P -0.49 -2.12 2.12", "P 2.12 -2.12 -0.49", "P 2.12 0.49 2.12", "In -2.45 -1.02 -2.45", "In 1.02 2.46 -2.46", "In -2.46 2.46 1.02"]}, {"method": "HSE06, with r²SCAN's change to the finer mesh in its energy", "charge": 2, "stable_for_fermi_levels_eV": null, "net_spin_μB": 1, "structure": "One P lies on a 4-fold site of In, with 1 O at 1.51 Å and 3 P at 2.26 Å. One O lies between the sites, with 1 P at 1.51 Å. A 4-fold site of P is empty, 2.68 Å from the P and 1.17 Å from the O. Those two atoms are 1.51 Å apart. Its largest moments, in μB, are 0.17 on In, 0.17 on In and 0.17 on In.", "energy_eV": {"HSE06": 5036.979}, "of_which_Kumagai_Oba_correction_eV": 0.231}, {"method": "HSE06, with r²SCAN's change to the finer mesh in its energy", "charge": 1, "stable_for_fermi_levels_eV": [0.21, 1.35], "net_spin_μB": 0, "structure": "One P lies on a 4-fold site of In, with 3 P at 2.26 Å. One O lies 0.73 Å from a 4-fold site of P, with 3 In at 2.16 Å. Those two atoms are 3.39 Å apart.", "energy_eV": {"HSE06": 5036.573}, "of_which_Kumagai_Oba_correction_eV": 0.032, "nearest_atoms": ["P 0.98 0.98 -0.98", "O -0.98 -0.98 0.98", "In -1.98 -1.98 -0.65", "In -1.98 0.65 1.98", "In 0.65 -1.98 1.98", "P -0.27 2.31 -2.31", "P 2.31 -0.27 -2.31", "P 2.31 2.31 0.27"]}, {"method": "HSE06, with r²SCAN's change to the finer mesh in its energy", "charge": 0, "stable_for_fermi_levels_eV": null, "net_spin_μB": 1, "structure": "One P lies 0.34 Å from a 4-fold site of In, with 3 P at 2.23 to 2.68 Å. One O lies 0.74 Å from a 4-fold site of P, with 3 In at 2.15 to 2.16 Å. Those two atoms are 3.31 Å apart. Its largest moments, in μB, are 0.35 on P and 0.20 on P.", "energy_eV": {"HSE06": 5038.293}, "of_which_Kumagai_Oba_correction_eV": 0}, {"method": "HSE06, with r²SCAN's change to the finer mesh in its energy", "charge": -1, "stable_for_fermi_levels_eV": null, "net_spin_μB": 0, "structure": "One P lies 0.70 Å from a 4-fold site of In, with 1 O at 1.55 Å and 2 P at 2.35 Å. One O lies between the sites, with 1 P at 1.55 Å and 1 In at 2.15 Å. A 4-fold site of P is empty, 2.15 Å from the P and 1.97 Å from the O. Those two atoms are 1.55 Å apart. Of the host's other atoms, these have drawn together: In–In from 4.18 to 3.09 Å.", "energy_eV": {"HSE06": 5039.615}, "of_which_Kumagai_Oba_correction_eV": 0.135}, {"method": "HSE06, with r²SCAN's change to the finer mesh in its energy", "charge": -2, "stable_for_fermi_levels_eV": null, "net_spin_μB": 1, "structure": "One O lies between the sites, with 1 P at 1.55 Å and 1 In at 2.09 Å. A 4-fold site of In is empty, 2.50 Å from the O. Of the host's other atoms, these have drawn apart: In–P from 2.56 to 3.46 Å. Its largest moments, in μB, are 0.57 on P and 0.13 on O.", "energy_eV": {"HSE06": 5041.218}, "of_which_Kumagai_Oba_correction_eV": 0.456}], "search": {"charges_tried": [-3, -2, -1, 0, 1, 2, 3, 4, 5], "r2SCAN_relaxations_in_the_small_cell": 470, "r2SCAN_relaxations_in_the_main_cell": 58, "HSE06_relaxations": 16}, "host_crystal": {"lattice": "relaxed in r²SCAN", "primitive_cell_Å": ["2.9536 -2.9536 0.0000", "-2.9536 0.0000 -2.9536", "2.9536 2.9536 0.0000"], "atoms_Å": ["In 0.0000 0.0000 0.0000", "P 1.4768 -1.4768 -1.4768"], "static_permittivity_in_r2SCAN_xx_yy_zz": [12.7, 12.7, 12.7], "supercells": {"small": {"atoms": 64, "nearest_image_Å": 11.8}, "main": {"atoms": 216, "nearest_image_Å": 17.7, "matrix": [[-3, -6, -3], [-3, 0, 3], [-3, 0, -3]], "k_point": [0.23, -0.23, -0.25]}, "large": {"atoms": 512, "nearest_image_Å": 23.6}}}, "run_times": ["search of many r²SCAN relaxations, four at a time, in the small cell, 13 runs (64 atoms): 964 to 2,461 s each on 16 vCPUs (AMD EPYC).", "r²SCAN relaxation, in the main cell, 58 runs: 4 to 16 s each on one H100.", "HSE06 band edges, in the primitive cell (2 atoms): 10 s on 32 vCPUs (AMD EPYC).", "r²SCAN band edges, in the primitive cell, 2 runs (2 atoms): 5 to 24 s each on 32 vCPUs (AMD EPYC).", "HSE06 relaxation, in the main cell, 17 runs: 12 to 96 s each on one H100.", "r²SCAN single point, in the main cell on 2×2×2 k-points, 22 runs: 8 to 16 s each on one H100.", "r²SCAN relaxation, in the main cell: 174 s on 16 vCPUs (AMD EPYC).", "r²SCAN single point, in the main cell, 8 runs: 4 to 7 s each on one H100.", "r²SCAN relaxation, in the large cell, 4 runs: 12 to 21 s each on one H100."]}